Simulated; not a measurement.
{"formula": "WMoS4", "space_group": "Amm2", "property": "point defect", "of": {"defect": "Mo on W's site"}, "method": {"name": "r²SCAN+rVV10 supercell at one k-point, searched from several starting structures in PBEsol, corrected for its size, and set against HSE06's band edges", "program": "VASP 6.6.1, with our DFT code for the band edges and the permittivity, and pydefect 0.10.1 for the correction", "known_error": "This sort of defect wasn't checked systematically, but donors' levels deeper than 0.1 eV were 0.4 eV from measured ones on average, and anion vacancies' 0.6 eV; formation energies were 0.5 eV off for Schottky and Frenkel pairs, nearly all in halides, and a like calculation of neutral oxygen vacancies was 0.8 eV off."}, "notes": ["Charges from +2 to −2 were calculated, in a supercell of 54 atoms whose images lie 9.5 Å apart. There, at one mean-value k-point, away from Γ, VASP relaxed 13 defect structures with PBEsol, and then, with r²SCAN+rVV10, the best at each charge that the defect held. A relaxation stops, often at its first step in the second functional, once it is predicted to gain under 4 meV more in the first or 8 meV in the second, and that gain is counted. One that runs out of steps may have up to 50 meV left. The size correction (after Kumagai and Oba) uses a static permittivity of 5.3 to 14.0 by axis.", "Where Mo has a partly filled d or f shell, its levels are less sure, since r²SCAN misplaces such a shell.", "An electron that might trap itself beside it wasn't sought. Only the nearest neighbours are listed, so longer bonds may be left out.", "The remaining notes are on the crystal's structure and ground state.", "The gap in r²SCAN+rVV10 is typically 20 to 30% too narrow, by our tests."], "caution": "Some of these results are doubtful; see the notes after them.", "values": {"host_band_gap_eV": 1.53, "stable_charges": [0], "transition_levels": [], "formation_energy_with_fermi_level_at_valence_band_top_eV": {"0": -0.03}, "formation_energy_with_fermi_level_in_mid_gap_eV": -0.03, "growth_for_these_energies": {"favours_the_defect": "most", "chemical_potentials_from_elements_at_0_K_eV": {"Mo": -0.23, "W": 0.0}, "in_equilibrium_with": ["solid MoS₂ from the Materials Project"]}}, "structure": {"cell": {"a": 3.179, "b": 12.642, "c": 5.488}, "sites": [["W", "2a", 0, 0, 0], ["Mo", "2b", 0.5, 0, 0.4978], ["S", "4d", 0, 0.1233, 0.3319], ["S", "4e", 0.5, 0.1231, 0.8329]], "relaxed_in": "r²SCAN+rVV10", "starting_structure": "a calculated one from the Open Quantum Materials Database"}, "ground_state": {"method": "r²SCAN+rVV10", "program": "our DFT code", "energy_above_hull_meV_per_atom": 3, "magnetic_order": "none"}, "notes_on_the_results": {"notes": ["Aligned by the mean electrostatic potential, HSE06's valence-band top lies 0.26 eV below r²SCAN+rVV10's, and its conduction-band bottom 0.14 eV above r²SCAN+rVV10's, whose gap is 1.13 eV with the supercell's settings. These values leave out spin–orbit coupling, which narrows the ground state's gap by 0.04 eV. Unless it is said below, a deep level stays put while those edges move, so its depth changes by that edge's shift.", "The defect is neutral at every Fermi level, with no level in the gap.", "At a charge of 0, it has 6 S at 2.40 Å, where W had 6 S at 2.40 Å.", "These energies put the crystal 3 meV per atom above its competing phases of other formulas, which is within the functional's error, so it is taken as level with them, which narrows the chemical potentials' range or fixes them.", "With the Fermi level at the valence-band top, the formation energy is 4.10 eV at a charge of −2. By these runs that charge is never stable, and in a larger cell the defect may not keep it.", "When neutral it costs about nothing, so it mixes freely with the host.", "The remaining notes are on the crystal's structure and ground state.", "The crystal's relaxation moved far from the starting structure."]}, "run_times": {"this_property": ["Our DFT code, r²SCAN single point, 2 runs (6 atoms): 4 s (105 k-points) and 7 s (324 k-points) on 4 vCPUs (AMD EPYC).", "Our DFT code, r²SCAN single point with band energies, 4 runs (6 atoms): from 5 s (105 k-points, bands at 39 k-points) to 9 s (243 k-points, bands at 4 k-points) on 4 vCPUs (AMD EPYC), summing to 31 s.", "Our DFT code, HSE06 single point with band energies (6 atoms, 150 k-points, bands at 4 k-points): 50 s on 16 vCPUs (AMD EPYC).", "Our DFT code, r²SCAN DFPT Γ-point phonons, permittivity and Born charges with their ground state (6 atoms, 168 k-points, further k-points of its own for the field's response): 18 s on 16 vCPUs (AMD EPYC).", "pydefect, finite-size charge corrections, 13 runs: 2 to 3 s each on 4 vCPUs, summing to 30 s.", "Its runs, timed or not, include those on the perfect crystal, and any on an element, but not those behind its hull of competing phases."]}}